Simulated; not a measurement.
{"formula": "Rb2Ni(SeO4)2·6H2O", "space_group": "P2_1/c", "property": "relaxed structure and formation energy", "method": {"name": "r²SCAN+U (U = 2.4 eV on Ni)", "program": "dft", "known_error": "On oxides and halides with a U in our tests, it missed measured formation enthalpies by 0.03 eV per atom and volumes by 1% on average. Its competing phases and elements may have used any of our builds. Put on one zero, their energies agreed within 0.13 meV per atom in nine of ten, but about one magnetic run in fifty ended in another state."}, "notes": ["The hull is built from a list of measured and predicted phases of these elements, in the same method. Most of those were relaxed by a learned potential and then loosely by DFT, which in a few left the potential's cell as it was.", "The energies of the metals with a U, and of O₂, F₂ and Cl₂, each have a shift that is fitted to measured formation enthalpies.", "The formation energy leaves out zero-point energy, which matters with so much hydrogen.", "A label such as H1 counts that element's sites, in the structure's order.", "The formation energy is relative to bcc Rb, Ni's fitted energy, H₂ molecules, trigonal Se and O₂'s fitted energy.", "Our list of phases has no other structure of this formula, so none was compared.", "In our tests on oxides of divalent Mn or Ni, the gap in r²SCAN with a U was mostly too narrow, by up to 1.8 eV.", "r²SCAN+U can choose the wrong magnetic order, or give one to a crystal that really has none."], "caution": "Some of these results are doubtful; see the notes after them.", "values": {"formation_energy_eV_per_atom": -1.219, "energy_above_hull_meV_per_atom": 0, "band_gap_eV": 4.32, "gap_is_direct": false, "least_direct_gap_eV": 4.45, "density_g_per_cm3": 2.91, "volume_Å3_per_atom": 11.47, "magnetic_order": "ferromagnetic", "kind_of_order_is_decided_in_this_method": false, "net_moment_μB_per_formula_unit": 2.0, "dimensions_of_bonding": 3, "is_polar": false, "nearest_neighbours_Å": {"H–O": 0.98, "Se–O": 1.64, "Ni–O": 2.03, "Rb–O": 2.88}, "neighbours": {"Rb": "8 O at 2.88 to 3.27 Å [2 more O at 3.66 to 3.74 Å]", "Ni": "6 O (2 at 2.03, 2 at 2.08 and 2 at 2.09 Å) [NiO₆ octahedron]", "H1, H3 and H4": "1 O at 0.98 Å, facing 1 O at 1.76 to 1.81 Å (O–H···O 168 to 172°)", "H2, H5 and H6": "1 O at 0.98 to 0.99 Å, facing 1 O at 1.69 to 1.73 Å (O–H···O 169 to 175°)", "Se": "4 O (1 at 1.64, 2 at 1.65 and 1 at 1.66 Å) [SeO₄ tetrahedron]", "O1 and O3": "2 H at 0.98 to 0.99 Å (106 to 108° apart), 1 Ni at 2.08 to 2.09 Å and 1 Rb at 3.11 to 3.19 Å", "O2 and O6": "1 Se at 1.65 to 1.66 Å and 1 Rb at 2.88 to 2.95 Å", "O4 and O7": "1 Se at 1.64 to 1.65 Å and 2 Rb at 2.96 to 3.27 Å", "O5": "2 H at 0.98 Å (105° apart) and 1 Ni at 2.03 Å"}, "lowest_mixture_of_other_formulas": [{"formula": "H2O", "space_group": "Cmc2_1", "share_of_atoms": 0.484, "formation_energy_eV_per_atom": -1.094, "structure_is_from": "the Materials Project"}, {"formula": "NiSeO4·H2O", "space_group": "C2/c", "share_of_atoms": 0.29, "formation_energy_eV_per_atom": -1.056, "structure_is_from": "the Materials Project"}, {"formula": "Rb2SeO4", "space_group": "Pnma", "share_of_atoms": 0.226, "formation_energy_eV_per_atom": -1.632, "structure_is_from": "the Materials Project"}], "energy_above_that_mixture_meV_per_atom": -15}, "measured": ["Measured at an unlisted temperature: a = 6.339 Å, b = 12.595 Å, c = 9.307 Å and β = 105.33° (Fleck and Kolitsch, Zeitschrift für Kristallographie - New Crystal Structures 217, 15, 2002; COD 8100592). The relaxed volume is 0.7% smaller. In the measured cell, the relaxed fractional coordinates put every atom but H within 0.06 Å of its measured place, and every H within 0.28 Å. A measured place of H is often rough, above all where it was found with X-rays, which hardly see H and put it too near the atom that it is bonded to.", "Measured: volume 11.56 Å³/atom (293 K, diffraction)."], "structure": {"cell": {"a": 6.348, "b": 12.548, "c": 9.255, "beta": 105.22}, "sites": [["Rb", "4e", 0.343, 0.1553, 0.6359], ["Ni", "2a", 0, 0, 0], ["H", "4e", 0.0018, 0.6821, 0.6432], ["H", "4e", 0.0715, 0.5932, 0.7659], ["H", "4e", 0.0911, 0.1246, 0.2401], ["H", "4e", 0.3121, 0.0883, 0.2051], ["H", "4e", 0.3355, 0.5543, 0.4052], ["H", "4e", 0.3227, 0.6379, 0.5269], ["Se", "4e", 0.2693, 0.6369, 0.0945], ["O", "4e", 0.0269, 0.1078, 0.8339], ["O", "4e", 0.0378, 0.6802, 0.124], ["O", "4e", 0.1606, 0.1104, 0.1592], ["O", "4e", 0.2233, 0.5643, 0.9417], ["O", "4e", 0.294, 0.5625, 0.4995], ["O", "4e", 0.4029, 0.5627, 0.2364], ["O", "4e", 0.4252, 0.7395, 0.0811]], "relaxed_in": "r²SCAN+U (U = 2.4 eV on Ni)", "before_relaxation": {"source": "a measured one from the Crystallography Open Database", "space_group": "P2_1/c", "cell": {"a": 6.339, "b": 12.595, "c": 9.307, "beta": 105.33}, "sites": [["Rb", "4e", 0.3429, 0.1553, 0.6352], ["Ni", "2a", 0, 0, 0], ["H", "4e", 0.009, 0.665, 0.641], ["H", "4e", 0.054, 0.593, 0.74], ["H", "4e", 0.11, 0.126, 0.22], ["H", "4e", 0.268, 0.088, 0.192], ["H", "4e", 0.333, 0.56, 0.421], ["H", "4e", 0.333, 0.625, 0.525], ["Se", "4e", 0.2672, 0.6379, 0.0936], ["O", "4e", 0.0282, 0.1073, 0.8368], ["O", "4e", 0.0374, 0.6809, 0.1233], ["O", "4e", 0.1608, 0.1083, 0.1594], ["O", "4e", 0.2206, 0.5687, 0.9409], ["O", "4e", 0.2932, 0.5631, 0.4982], ["O", "4e", 0.3979, 0.5626, 0.2322], ["O", "4e", 0.4247, 0.7389, 0.083]]}}, "notes_on_the_results": {"notes": ["DFT reaches this structure both by itself and after a learned potential has taken the relaxation's first steps. No distortion of lower symmetry was looked for, except any that an order of spins or orbitals brings, so the crystal may be unstable against one.", "The lowest orders that were compared lie within 1 meV per magnetic atom of each other, so in this method the crystal would order only below about 10 K, if at all, unless other pairs of spins couple more strongly.", "The relaxed crystal is itself among the listed phases, one from the Materials Project, and the Materials Project or the COD lists a sample in its space group.", "The magnetic order is undecided, since the lowest states are too close to rank with confidence.", "Occupations of the d shells' natural orbitals, out of 1 for each spin, with U = 2.4 eV on Ni: Ni, majority 1.00 × 5 and minority 1.00 × 3, 0.13, 0.11.", "The band gap is indirect, from the zone-boundary point k = (0.5, 0, 0) to Γ. Both edges of the gap belong to the majority spin. The least direct gap within one spin lies at Γ. Here k is in the reciprocal axes of the conventional cell."]}, "run_times": {"relaxation_and_ground_state": ["The learned potential PET-OMat, first guess at the structure, which DFT may not use (62 atoms): 21 s on 4 vCPUs (AMD EPYC).", "r²SCAN+U single point, 13 runs: from 8 s (62 atoms, 12 k-points, light settings) to 65 s (62 atoms, 63 k-points, spin-polarised) on 16 vCPUs (AMD EPYC), summing to 5.3 min.", "r²SCAN+U relaxation, 2 runs (62 atoms, 12 k-points, spin-polarised): 40 s (8 steps) and 42 s (7 steps) on 16 vCPUs (AMD EPYC).", "r²SCAN+U single point with band energies, 2 runs (62 atoms, 63 k-points, spin-polarised): 62 s (bands at 20 k-points) and 86 s (bands at 69 k-points) on 16 vCPUs (AMD EPYC).", "Together these used 2.5 vCPU-hours."]}}